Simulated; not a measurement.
{"formula": "Au2AgGe", "space_group": "P4/mmm", "property": "optical response and colour of a metal", "method": {"name": "r²SCAN", "program": "dft", "known_error": "In our tests on 21 metals, its reflectance near 633 nm missed the measured one by 4 percentage points in the median, but by 19 to 28 in copper, TiN and AuAl₂, and in an earlier test by 38 in VN."}, "notes": ["The spectrum is that of independent particles, without local fields or spin–orbit coupling. The free electrons' damping isn't calculated, but taken as 0.1 eV. The transitions between bands are smeared by 0.1 eV, and their lifetimes, which would smooth peaks and dips, are left out.", "A reflectance is a flat surface's at normal incidence, and the colour is that of its mirror reflection in daylight. They and ε are means over polarisations. The film is free-standing and has that mean ε, and the sunlight is AM1.5G. The sphere is far smaller than the wavelength, and a value for a range is a mean over photon energy. The dip is the lowest clear local minimum from 390 to 750 nm, and its place is only rough.", "r²SCAN puts the filled d bands of Au and Ag too high, so any transitions from them begin too low, in a true metal by some tenths of an eV.", "The lowest plasmon is taken as the first energy at which ε₁ rises through zero with an ε₂ under 2, or under 5 if that zero is sharp."], "structure": {"cell": {"a": 3.517, "c": 5.74}, "sites": [["Au", "2g", 0, 0, 0.251], ["Ag", "1c", 0.5, 0.5, 0], ["Ge", "1d", 0.5, 0.5, 0.5]], "relaxed_in": "r²SCAN", "starting_structure": "a calculated one from the Alexandria database"}, "values": {"unscreened_plasma_energy_of_free_electrons_eV": 6.71, "least_unscreened_plasma_energy_over_polarisations_eV": 6.59, "polarisation_of_plasmon_and_onset": "none, as they are those of the mean ε", "lowest_plasmon_eV": null, "interband_onset_eV": null, "reflectance_percent": {"450 nm": 63, "550 nm": 61, "633 nm": 62, "650 nm": 63}, "permittivity_at_633_nm": {"ε1": -8.6, "ε2": 20}, "dip_in_reflectance": {"wavelength_nm": 410, "reflectance_percent": 57}, "interband_ε2": {"0.5 eV": 28, "0.75 eV": 39, "1 eV": 48, "1.25 eV": 45, "1.5 eV": 25, "2 eV": 20, "3 eV": 13, "5 eV": 5.9}, "plasmonic_quality_−ε1/ε2_at_633_nm": 0.42, "colour_CIELAB": {"L*": 83, "a*": 0, "b*": -1, "C*": 1}, "sunlight_absorbed_by_an_opaque_piece_percent": 31, "daylight_through_a_10_nm_film_percent": 20, "width_of_hyperbolic_range_eV": 0.0, "absorption_of_a_small_sphere_in_water_um2_per_um3": {"400 to 700 nm": 15, "700 to 1350 nm": 3.6}, "mean_interband_ε2_from_800_to_2500_nm": 39}, "ground_state": {"method": "r²SCAN", "program": "dft", "energy_above_hull_meV_per_atom": 128, "magnetic_order": "none"}, "notes_on_the_results": {"notes": ["The free electrons' plasma energy is 6.71 eV (6.6 across c and 6.9 along c). The mean ε₁ first rises through zero at 10.26 eV, but with an ε₂ of 2.1 that is too damped to count as a plasmon. With such a loss a zero counts only if its width is under a fifth of its energy, and this one's width is 8.71 eV. The mean ε has no plasmon up to 21 eV.", "Up to 8 eV, the mean ε₂ of the transitions between bands has a local peak of 48 at 1.0 eV. It is already over 1 at 0.3 eV, the lowest energy that is looked at, so no onset is given.", "At 633 nm, by axis, ε is −11 + 24i across c and −3.4 + 13i along c. Depending on the polarisation, it reflects 66% across c and 52% along c, a contrast of 14 points.", "The absorption of a small sphere of it in water has no strong, clear peak between 0.5 and 5 eV, but rises to 94 μm² per μm³ by 5 eV. The sphere's plasmon needs ε₁ near −3.5 and a small ε₂."]}, "run_times": {"this_property": ["r²SCAN single point with independent-particle optics (4 atoms, 810 k-points, 405-point k-mesh for the optics, 58 bands, k·p interpolation between the k-points): 31 s on 4 vCPUs (Intel Xeon)."]}}